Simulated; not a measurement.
{"formula": "Zr2Au2In", "space_group": "P4/mbm", "property": "relaxed structure and formation energy", "method": {"name": "r²SCAN", "program": "our DFT code", "known_error": "On alloys and other crystals with few anions or none in our tests, it missed measured formation enthalpies by 0.05 eV per atom and volumes by 1.5% on average. Its competing phases and elements may have used one too. Put on one zero, their energies agreed within 0.13 meV per atom in nine of ten, but about one magnetic run in fifty ended in another state."}, "notes": ["A learned potential took the relaxation's first steps, and DFT finished it. No distortion of lower symmetry was looked for, except any that an order of spins or orbitals brings, so the crystal may be unstable against one.", "The values with spin–orbit coupling rest on a further run, with no atom moved. All the others leave it out. In our tests on six compounds, our DFT code and VASP differed by 0.01 eV per atom on average in the coupling's effect on the formation energy.", "The hull is built from a list of measured and predicted phases of these elements, in the same method. Most of those were relaxed by a learned potential and then loosely by DFT, which in a few left the potential's cell as it was.", "In our tests the cohesive energies of 22 transition metals missed by 0.4 eV per atom on average, and a compound carries its elements' errors in proportion.", "The states at the Fermi level are averaged over about 0.1 eV.", "The formation energy is relative to ω-Zr (lower in r²SCAN than its usual form), fcc Au and tetragonal In.", "A real form can lie above another if it is made at high pressure or temperature. DFT can also misrank two forms, as r²SCAN puts rutile above anatase, and hcp Co above bcc."], "values": {"formation_energy_eV_per_atom": -0.57, "energy_above_hull_meV_per_atom": 45, "cohesive_energy_eV_per_atom": 4.7, "band_gap_eV": 0.0, "states_at_fermi_level_per_eV_per_atom": 0.5, "unenhanced_sommerfeld_coefficient_mJ_per_K2_per_mol_of_atoms": 1.19, "density_g_per_cm3": 11.14, "volume_Å3_per_atom": 20.61, "magnetic_order": "none", "formation_energy_with_spin_orbit_eV_per_atom": -0.613, "band_gap_with_spin_orbit_eV": 0.0, "states_at_fermi_level_with_spin_orbit_per_eV_per_atom": 0.49, "dimensions_of_bonding": 3, "is_polar": false, "nearest_neighbours_Å": {"Au–Au": 2.74, "Zr–Au": 2.8, "Au–In": 2.94}, "neighbours": {"Zr": "6 Au (2 at 2.80 and 4 at 2.93 Å), 4 In at 3.33 Å and 3 Zr (1 at 3.63 and 2 at 3.68 Å)", "Au": "1 Au at 2.74 Å, 6 Zr (2 at 2.80 and 4 at 2.93 Å) and 2 In at 2.94 Å", "In": "4 Au at 2.94 Å, 8 Zr at 3.33 Å and 2 In at 3.68 Å"}, "lowest_mixture_of_other_formulas": [{"formula": "ZrAuIn", "space_group": "F-43m", "share_of_atoms": 0.6, "formation_energy_eV_per_atom": -0.617, "structure_is_from": "the Materials Project"}, {"formula": "ZrAu", "space_group": "P4/nmm", "share_of_atoms": 0.4, "formation_energy_eV_per_atom": -0.599, "structure_is_by_analogy": true}], "energy_above_that_mixture_meV_per_atom": 40}, "structure": {"cell": {"a": 7.482, "c": 3.681}, "sites": [["Zr", "4g", 0.1715, 0.6715, 0], ["Au", "4h", 0.3704, 0.8704, 0.5], ["In", "2b", 0, 0, 0.5]], "relaxed_in": "r²SCAN", "before_relaxation": {"source": "a calculated one from the Materials Project", "space_group": "P4/mbm", "cell": {"a": 7.647, "c": 3.608}, "sites": [["Zr", "4g", 0.1705, 0.6705, 0], ["Au", "4h", 0.3712, 0.8712, 0.5], ["In", "2b", 0, 0, 0.5]]}}, "notes_on_the_results": {"notes": ["The crystal lies 45 meV per atom above another structure of this formula, one from the Materials Project in space group P4_2/mnm. That structure has a formation energy of −0.615 eV per atom and 20.3 Å³ per atom, and is listed with 20 atoms in its primitive cell. On its own mesh of k-points, that structure's gap is zero in r²SCAN.", "The relaxed crystal is itself among the listed phases, one from the Materials Project, and the Materials Project or the COD lists a sample in its space group.", "No lower state came from starting with parallel or opposed spins."]}, "run_times": {"relaxation_and_ground_state": ["The learned potential PET-MAD, first guess at the structure, which DFT may not use (10 atoms): 19 s on 4 vCPUs (Intel Xeon).", "Our DFT code, r²SCAN single point, 9 runs (10 atoms): from 8 s (192 k-points, light settings) to 28 s (160 k-points, spin-polarised, light settings) on 4 vCPUs, summing to 2.5 min.", "Our DFT code, r²SCAN single point, 3 runs (20 atoms, 96 k-points, spin-polarised, light settings): 13 to 17 s each on 16 vCPUs, summing to 46 s.", "Our DFT code, r²SCAN relaxation (10 atoms, 180 k-points, 5 steps): 21 s on 4 vCPUs (AMD EPYC).", "Our DFT code, r²SCAN single point with band energies (10 atoms, 216 k-points, bands at 128 k-points): 12 s on 16 vCPUs (AMD EPYC).", "Our DFT code, r²SCAN single point with density of states (10 atoms, 108 k-points, 864-point k-mesh for the density of states): 14 s on 4 vCPUs (AMD EPYC).", "Our DFT code, r²SCAN+SOC single point with density of states (10 atoms, 108 k-points, 864-point k-mesh for the density of states): 27 s on 16 vCPUs (AMD EPYC).", "Together these used 36 vCPU-minutes."]}}